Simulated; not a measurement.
{"formula": "Ce5AmN6", "space_group": "C2/m", "property": "Bader charges", "method": {"name": "r²SCAN, with Bader's analysis of the density", "program": "our DFT code", "known_error": "In our tests on over 100 crystals, our DFT code's and VASP's mean charges of an element differed by 0.01 e in the median, and by about 0.3 e at most, in perchlorates, where our DFT code's match a calculation with all the electrons."}, "notes": ["A Bader charge is not an oxidation state: in a salt it's usually smaller, and in an alloy it also counts how the atoms share the space.", "Our own script averages the atoms' charges, and gives any maximum of the density on a bond between two like atoms of a non-metal or metalloid to those atoms.", "Electrons between the atoms, as in an electride, count as an atom's unless the density has a maximum there.", "The values leave out spin–orbit coupling.", "The remaining notes are on the crystal's structure and ground state.", "Nearly all the compounds of Am from which the hull is built are copies of like elements' compounds, so a missing competing phase is likelier than usual.", "r²SCAN leaves the 4f electron of trivalent Ce at the Fermi level, which can make an insulator a metal. A partly filled 4f shell has several states in r²SCAN, and a calculation can end in one that is up to 0.1 eV per atom above the lowest.", "A partly filled 5f shell has several states in r²SCAN, and a calculation can end in one that is up to 0.1 eV per atom above the lowest, with another gap and another ranking of the magnetic orders. In our tests, r²SCAN's volumes for metals with moments on americium ran from 4 to 15% too large. In our tests against measurement, r²SCAN bound trivalent americium too weakly, by about 0.8 eV for each Am atom, and tetravalent by 0.4. So it can make americium divalent where it really isn't.", "The ground state's moments on americium are the spins alone, without the orbital moments that spin–orbit coupling brings. In trivalent americium, the usual kind, the orbital moment cancels the spin, so americium may really have no moment.", "DFT can miss strong correlation in the 5f bands of americium, so the real states at the Fermi level may be quite different.", "r²SCAN can give a metal moments that are too large, or that the real one lacks, and can choose the wrong order."], "caution": "The crystal's structure or ground state is in some doubt; see the notes after the results.", "structure": {"cell": {"a": 6.199, "b": 10.735, "c": 6.212, "beta": 109.42}, "sites": [["Ce", "2a", 0, 0, 0], ["Ce", "4g", 0, 0.334, 0], ["Ce", "4h", 0, 0.1669, 0.5], ["Am", "2d", 0, 0.5, 0.5], ["N", "4i", 0.2434, 0, 0.7523], ["N", "8j", 0.2547, 0.3298, 0.7534]], "relaxed_in": "r²SCAN", "starting_structure": "a guess, made by putting other elements into another crystal's structure, with its cell estimated from like compounds, by learned potentials and a fit to DFT's volumes"}, "values": {"mean_charges_e": {"Ce": 1.78, "Am": 1.49, "N": -1.74}, "mean_basin_volumes_Å3": {"Ce": 17.9, "Am": 19.4, "N": 14.4}}, "ground_state": {"method": "r²SCAN", "program": "our DFT code", "energy_above_hull_meV_per_atom": 2, "magnetic_order": "antiferromagnetic"}, "notes_on_the_results": {"notes": ["The remaining notes are on the crystal's structure and ground state.", "In its magnetic order, a distortion shifts atoms by up to 0.01 Å, which is averaged out in the structure that is given."]}, "run_times": {"this_property": ["Our DFT code, r²SCAN single point with Bader charges (24 atoms, 256 k-points, spin-polarised): 4.2 min on 16 vCPUs (AMD EPYC)."]}}